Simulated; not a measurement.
{"formula": "Mg3CrN4", "space_group": "Pmn2_1", "property": "Pockels effect", "method": {"name": "r²SCAN perturbation theory for χ⁽²⁾, the Raman tensors, the Born charges and the vibrations at Γ, in a clamped cell at 0 K and at low optical frequency", "program": "The DFT code, with our own scripts for combining those by Veithen, Gonze and Ghosez's formula", "known_error": "In our tests on ten bulk crystals with gaps over 1.5 eV in r²SCAN, a main entry was typically 16% from the measured one and 0.6 to 1.3 times it, but three or four times off against films of AlN and GaN, and other entries were rougher."}, "notes": ["r is in Voigt's notation, with x, y and z along a, b and c. Symmetry gives the entries that aren't listed, and all change sign in the inverted crystal.", "Each largest value is over all polarisations of the light and directions of the field. The field's sense, which isn't given, is the one that makes r positive, and its parts' signs follow that.", "A field E changes the refractive index n by −n³rE/2.", "A direction in square brackets is a lattice vector's.", "The remaining notes are on the crystal's structure and ground state.", "The gap in r²SCAN is typically 20 to 30% too narrow, by our tests."], "values": {"largest_r_pm_per_V": 0.76, "largest_n3r_pm_per_V": 9.07, "largest_n3r_over_the_permittivity_along_the_field_pm_per_V": 0.85, "of_the_largest_r": {"light_polarised": "along b", "field": "along c", "electrons_part_pm_per_V": 1.05, "ions_part_pm_per_V": -0.29, "clamped_permittivity_along_the_field": 11.9, "vibrations_that_give_most": [{"frequency_cm-1": 389, "part_pm_per_V": -0.44, "kinetic_energy": "70% on Mg, 19% on N and 11% on Cr"}, {"frequency_cm-1": 875, "part_pm_per_V": 0.16, "kinetic_energy": "99% on N"}, {"frequency_cm-1": 375, "part_pm_per_V": 0.11, "kinetic_energy": "84% on Mg and 10% on N"}]}, "of_the_largest_n3r": {"light_polarised": "along c", "field": "along c", "refractive_index": 2.343, "r_pm_per_V": 0.71, "electrons_part_pm_per_V": 1.7, "ions_part_pm_per_V": -0.99, "vibrations_that_give_most": [{"frequency_cm-1": 772, "part_pm_per_V": -0.7, "kinetic_energy": "74% on N and 25% on Cr"}, {"frequency_cm-1": 320, "part_pm_per_V": -0.29, "kinetic_energy": "60% on Mg, 29% on Cr and 11% on N"}]}, "of_the_largest_n3r_over_the_permittivity": {"light_polarised": "along [011]", "field": "at θ = 84° from z and φ = 90° from x", "refractive_index": 2.308, "r_pm_per_V": 0.66, "electrons_part_pm_per_V": 0.97, "ions_part_pm_per_V": -0.31, "clamped_permittivity_along_the_field": 9.62, "vibrations_that_give_most": [{"frequency_cm-1": 537, "part_pm_per_V": -0.22, "kinetic_energy": "86% on N"}, {"frequency_cm-1": 795, "part_pm_per_V": -0.21, "kinetic_energy": "73% on N and 26% on Cr"}]}, "r_pm_per_V": {"r23": -0.76, "r33": 0.71, "r42": -0.66, "r13": -0.31, "r51": -0.14}, "electrons_parts_pm_per_V": {"r23": -1.05, "r33": 1.7, "r42": -1.0, "r13": -0.34, "r51": -0.35}, "ions_parts_pm_per_V": {"r23": 0.29, "r33": -0.99, "r42": 0.34, "r13": 0.03, "r51": 0.2}, "refractive_indices_for_light_polarised": {"along a": 2.368, "along b": 2.281, "along c": 2.343}}, "structure": {"cell": {"a": 6.556, "b": 5.678, "c": 5.147}, "sites": [["Mg", "2a", 0, 0.1525, 0], ["Mg", "4b", 0.247, 0.3282, 0.4983], ["Cr", "2a", 0, 0.8259, 0.4885], ["N", "2a", 0, 0.1176, 0.5916], ["N", "2a", 0, 0.8214, 0.1561], ["N", "4b", 0.2215, 0.6821, 0.5934]], "relaxed_in": "r²SCAN", "starting_structure": "a calculated one from the Alexandria database"}, "ground_state": {"method": "r²SCAN", "program": "dft", "energy_above_hull_meV_per_atom": 0, "magnetic_order": "none"}, "notes_on_the_results": {"notes": ["The electrons' response keeps r²SCAN's own gap, which is about 2.1 eV on its k-mesh, though a mesh can miss the band edges. The cell is clamped, as above its acoustic resonances, so the part that a piezoelectric strain adds is left out."]}, "run_times": {"this_property": ["r²SCAN DFPT Raman tensors and χ⁽²⁾ with their ground state (16 atoms, 80 k-points, further k-points of its own for the field's response): 64 s on 16 vCPUs (AMD EPYC).", "r²SCAN DFPT Γ-point phonons, permittivity and Born charges with their ground state (16 atoms, 72 k-points, further k-points of its own for the field's response): 35 s on 16 vCPUs (AMD EPYC).", "Together these used 26 vCPU-minutes."]}}